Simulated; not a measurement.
{"formula": "CuMg2WO6", "space_group": "P1", "property": "refractive index and optical absorption", "method": {"name": "r²SCAN by independent particles, moved to HSE06's gap, without excitons, local fields, phonons or spin–orbit coupling", "program": "dft", "known_error": "We have no test on magnets, and in our tests on 54 other crystals with direct gaps over 1.2 eV, it missed the refractive index measured below the gap by 3% on average."}, "notes": ["The onsets share the error of HSE06's gap. In our tests on nine magnetic oxides of copper, HSE06's gap was always wider than the measured one, by 1.4 eV on average.", "The remaining notes are on the crystal's structure and ground state.", "r²SCAN can choose the wrong magnetic order, or give one to a crystal that really has none."], "caution": "Some of these results are doubtful; see the notes after them.", "structure": {"cell": {"a": 5.053, "b": 5.188, "c": 5.618, "alpha": 62.51, "beta": 63.24, "gamma": 61.49}, "sites": [["Cu", "1a", 0, 0, 0], ["Mg", "1a", 0.2397, 0.2397, 0.2452], ["Mg", "1a", 0.735, 0.7505, 0.7409], ["W", "1a", 0.5324, 0.5435, 0.3518], ["O", "1a", 0.1629, 0.8127, 0.5041], ["O", "1a", 0.3431, 0.6315, 0.0491], ["O", "1a", 0.4576, 0.1769, 0.5266], ["O", "1a", 0.6341, 0.9373, 0.0547], ["O", "1a", 0.8005, 0.4804, 0.5192], ["O", "1a", 0.9116, 0.3678, 0.056]], "relaxed_in": "r²SCAN", "starting_structure": "a calculated one from the Materials Project"}, "values": {"refractive_index_at_long_wavelengths": 2.01, "electronic_permittivity": 4.05, "refractive_index_at_589_nm": 2.08, "refractive_index_at_589_nm_by_polarisation": {"perpendicular to the ab plane": 1.92, "at 6° from b": 2.14, "at 35° from a": 2.17}, "birefringence_at_long_wavelengths": 0.207, "birefringence_at_589_nm": 0.248, "abbe_number": 18, "onset_of_direct_absorption_at_1_per_μm_eV": 3.12, "onset_above_band_gap_eV": 0.03, "onset_of_direct_absorption_at_10_per_μm_eV": 3.58, "direct_absorption_at_589_nm_per_μm": 0, "efficiency_of_an_ideal_solar_cell_0.5_μm_thick_by_direct_absorption_percent": 3.2}, "ground_state": {"method": "r²SCAN", "program": "dft", "energy_above_hull_meV_per_atom": 93, "magnetic_order": "antiferromagnetic"}, "notes_on_the_results": {"notes": ["Every transition is moved up by 2.16 eV, which makes the least direct gap 3.12 eV, as in HSE06. The band gap in HSE06 is 3.09 eV, and without phonons nothing is absorbed between the two.", "The transition across r²SCAN's least direct gap is weak: its Kane energy 2|p|²/m is 0.01 eV, as a mean over polarisations. No transition at that point up to 3.0 eV higher has a mean Kane energy of 1 eV.", "Up to 10 eV, the mean ε₂, smoothed by 0.1 eV, has peaks of 1.5 at 3.8 eV, 2.8 at 6.1 eV and 5.4 at 7.5 eV.", "Sunlight (AM1.5G) offers 1.4 mA/cm² above the band gap of 3.09 eV, of which a film 500 nm thick on a mirror, with no reflection at its front, absorbs 1.2. With only the radiative loss of a perfect absorber with that gap, a film's efficiency would be 3.2%. That is as uncertain as the absorption near the edge.", "The shift exceeds the gap that it corrects, so the strength of the absorption near the edge is uncertain. Where that absorption is strong, the index is uncertain too, even at long wavelengths. In a magnet one shift for all transitions is crude, and those within an ion's own shell, which colour many such crystals, are missing. If p, d or f levels of W form a band edge, spin–orbit coupling mixes them, which can brighten a weak or forbidden transition, though not one that parity forbids.", "The remaining notes are on the crystal's structure and ground state.", "Without a U, the gap in r²SCAN of a compound with moments on an open d shell can be several times too narrow."]}, "run_times": {"this_property": ["HSE06 single point with band energies (20 atoms, 32 k-points, bands at 1 k-point, spin-polarised): 53 s on 16 vCPUs (AMD EPYC).", "r²SCAN single point with independent-particle optics (20 atoms, 192 k-points, 96-point k-mesh for the optics, 151 bands, k·p interpolation between the k-points, spin-polarised): 1.9 min on 16 vCPUs (AMD EPYC).", "r²SCAN single point with independent-particle optics (20 atoms, 192 k-points, 1 k-point for the optics, 35 empty bands, spin-polarised): 61 s on 16 vCPUs (AMD EPYC).", "Together these used 60 vCPU-minutes."]}}